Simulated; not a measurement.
{"formula": "Ta3Nb3Rh2", "space_group": "Pmm2", "property": "optical response and colour of a metal", "method": {"name": "r²SCAN", "program": "dft", "known_error": "In our tests on 21 metals, its reflectance near 633 nm missed the measured one by 4 percentage points in the median, but by 19 to 28 in copper, TiN and AuAl₂, and in an earlier test by 38 in VN."}, "notes": ["The spectrum is that of independent particles, without local fields or spin–orbit coupling. The free electrons' damping isn't calculated, but taken as 0.1 eV. The transitions between bands are smeared by 0.1 eV, and their lifetimes, which would smooth peaks and dips, are left out.", "A reflectance is a flat surface's at normal incidence, and the colour is that of its mirror reflection in daylight. They and ε are means over polarisations. The film is free-standing and has that mean ε, and the sunlight is AM1.5G. The sphere is far smaller than the wavelength, and a value for a range is a mean over photon energy.", "The lowest plasmon is taken as the first energy at which ε₁ rises through zero with an ε₂ under 2, or under 5 if that zero is sharp. The strongest peak of energy loss can lie far higher. Over 8 eV ε₁ often grazes zero, so the plasmon can be many eV wide, and another zero could have counted. Its energy hasn't been tested against measurement."], "values": {"unscreened_plasma_energy_of_free_electrons_eV": 3.78, "polarisation_of_plasmon_and_onset": "none, as they are those of the mean ε", "lowest_plasmon_eV": 22.63, "interband_onset_eV": null, "reflectance_percent": {"450 nm": 66, "550 nm": 66, "633 nm": 65, "650 nm": 66}, "permittivity_at_633_nm": {"ε1": -4.1, "ε2": 38}, "interband_ε2": {"0.5 eV": 90, "0.75 eV": 74, "1 eV": 55, "1.25 eV": 52, "1.5 eV": 50, "2 eV": 37, "3 eV": 19, "5 eV": 12}, "plasmonic_quality_−ε1/ε2_at_633_nm": 0.11, "colour_CIELAB": {"L*": 85, "a*": -2, "b*": 0, "C*": 2}, "sunlight_absorbed_by_an_opaque_piece_percent": 34, "daylight_through_a_10_nm_film_percent": 10, "width_of_hyperbolic_range_eV": 0.0, "absorption_of_a_small_sphere_in_water_um2_per_um3": {"400 to 700 nm": 9.3, "700 to 1350 nm": 2.8}, "mean_interband_ε2_from_800_to_2500_nm": 62}, "structure": {"cell": {"a": 5.114, "b": 5.172, "c": 5.146}, "sites": [["Ta", "1a", 0, 0, 0], ["Ta", "2h", 0.5, 0.2496, 0.2486], ["Nb", "1a", 0, 0, 0.4983], ["Nb", "2f", 0.2504, 0.5, 0.7494], ["Rh", "1b", 0, 0.5, 0.2473], ["Rh", "1c", 0.5, 0, 0.7511]], "relaxed_in": "r²SCAN", "starting_structure": "a calculated one from the Open Quantum Materials Database"}, "ground_state": {"method": "r²SCAN", "program": "dft", "energy_above_hull_meV_per_atom": 0, "magnetic_order": "none"}, "notes_on_the_results": {"notes": ["The mean ε₁ first rises through zero at 0.44 eV, but with an ε₂ of 111 that is too damped to count as a plasmon. The lowest zero that is sharp, or has little loss, is the plasmon at 22.63 eV.", "The mean ε₂ of the transitions between bands is already over 1 at 0.3 eV, the lowest energy that is looked at, so no onset is given. A clear window, in which it stays under 1 just above the plasmon, is looked for only where the plasmon lies under 5 eV.", "At 633 nm, depending on the polarisation, it reflects 67% along a, 64% along b and 65% along c, a contrast of 3 points.", "The absorption of a small sphere of it in water has no strong, clear peak between 0.5 and 5 eV, but rises to 44 μm² per μm³ by 5 eV. The sphere's plasmon needs ε₁ near −3.5 and a small ε₂.", "From 4.35 eV to 4.65 eV, ε₁ is negative for one polarisation and positive for another, and that is the widest of several such stretches. But to count as hyperbolic it has to be larger in size than ε₂ in both, and no such range is 0.05 eV wide. Within that stretch it comes nearest at 4.48 eV, where ε is 1.1 + 11i along a, −2.0 + 9.4i along b and −0.88 + 9.9i along c."]}, "run_times": {"this_property": ["r²SCAN single point with independent-particle optics (8 atoms, 432 k-points, 81 empty bands, k·p interpolation between the k-points): 40 min on 4 vCPUs (AMD EPYC)."]}}